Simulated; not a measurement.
{"formula": "Tl2AgI3", "space_group": "R-3", "property": "large polarons", "method": {"name": "r²SCAN+rVV10, by Fröhlich's model and Feynman's solution of it, from the band masses, the Born charges and the vibrations at Γ, with the response to a field in r²SCAN", "program": "dft", "known_error": "In our tests on six simple semiconductors and halides, the electrons' coupling lay within 20% of the value that follows from measurements in five (listed by Devreese, arXiv:cond-mat/0004497) and was half of it in CuCl (whose measured phonon we took from memory), and holes, edges of d or f bands and compounds of Pb, Bi or Po weren't tested."}, "notes": ["Spin–orbit coupling is left out. Where an edge is made of the levels of Tl or I, other than s levels, it can change that carrier's mass severalfold, and the other values change with the mass.", "Masses are in electron masses, at the polar phonons' energy from each band edge, and α is the Fröhlich coupling. The model leaves out short-range forces, which can trap a carrier whatever its α.", "Here k is in the reciprocal vectors of the cell that is given.", "The remaining notes are on the crystal's structure and ground state.", "r²SCAN+rVV10 puts Cu's and Ag's filled d levels too high, so such a compound's gap is typically 1 to 2 eV too narrow, and can close.", "With spin–orbit coupling a gap in r²SCAN+rVV10 is usually too narrow, so it needn't be nearer the real one than the gap without."], "caution": "The crystal's structure or ground state is in some doubt; see the notes after the results.", "values": {"electron_frohlich_coupling": 2.71, "electron_polaron_binding_meV": 31, "electron_polaron_mass_m_e": 0.9, "hole_frohlich_coupling": 3.72, "hole_polaron_binding_meV": 43, "hole_polaron_mass_m_e": 2.3, "mean_longitudinal_polar_phonon_meV": 11}, "structure": {"cell": {"a": 10.412, "c": 19.757}, "sites": [["Tl", "18f", 0.032, 0.4059, 0.076], ["Ag", "3a", 0, 0, 0], ["Ag", "6c", 0, 0, 0.1567], ["I", "3b", 0, 0, 0.5], ["I", "6c", 0, 0, 0.2973], ["I", "18f", 0.0032, 0.2478, 0.9104]], "relaxed_in": "r²SCAN+rVV10", "starting_structure": "a measured one from the Crystallography Open Database"}, "ground_state": {"method": "r²SCAN+rVV10", "program": "dft", "energy_above_hull_meV_per_atom": 0, "magnetic_order": "none"}, "notes_on_the_results": {"notes": ["ε∞ is 6.30 and ε₀ is 19.2, and 1/ε∞ − 1/ε₀, as a mean over directions, is 0.106. The longitudinal polar modes that screen most lie between 10 and 13 meV.", "Electrons, at the zone-boundary point k = (0, 0, 1.5): the conductivity mass is 0.50, and α uses ⟨√m⟩² = 0.52. Summed over the polar modes, α is 2.71, and with a mean phonon of 11 meV the length √(ħ/2mω) is 26.0 Å. The polaron is bound by 30.7 meV, and its mass is 0.90.", "Holes, at a point near k = (0.61, −0.27, 0.18): the conductivity mass is 0.87, and α uses ⟨√m⟩² = 0.96. Summed over the polar modes, α is 3.72, and with a mean phonon of 11 meV the length √(ħ/2mω) is 19.1 Å. The polaron is bound by 42.7 meV, and its mass is 2.3. With the band's anisotropy, the coupling is taken to add to the polaron's mass as α = 4.16 would in a round band. By direction and band, the masses run from about 0.52 to 2.2 or more, so one mass stands for them only roughly.", "The remaining notes are on the crystal's structure and ground state.", "The ground state's band edges weren't searched for again with spin–orbit coupling, so its gap with that may be too wide."]}, "run_times": {"this_property": ["r²SCAN+rVV10 finite-difference Γ-point phonons with their ground state (18 atoms, 3×3×3 k-mesh): 88 s on 16 vCPUs (AMD EPYC).", "r²SCAN DFPT permittivity and Born charges with their ground state (18 atoms, 3×3×3 k-mesh, further k-points of its own for the field's response): 69 s on 16 vCPUs (AMD EPYC).", "r²SCAN+rVV10 single point with band energies, 2 runs (18 atoms, 3×3×3 k-mesh): 34 s (bands at 77 k-points) and 2.2 min (bands at 393 k-points) on 16 vCPUs (Intel Xeon).", "Together these used 86 vCPU-minutes."]}}